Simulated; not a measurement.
{"formula": "K3CaZn2F9", "space_group": "P-3m1", "property": "relaxed structure and formation energy", "method": {"name": "r²SCAN", "program": "dft", "known_error": "On oxides and halides in our tests, it missed measured formation enthalpies by 0.07 eV per atom and volumes by 1% on average. Its competing phases and elements may have used any of our builds. Put on one zero, their energies agreed within 0.13 meV per atom in nine of ten, but about one magnetic run in fifty ended in another state."}, "notes": ["A learned potential took the relaxation's first steps, and DFT finished it. No distortion of lower symmetry was looked for, except any that an order of spins or orbitals brings, so the crystal may be unstable against one.", "The hull is built from a list of measured and predicted phases of these elements, in the same method. Most of those were relaxed by a learned potential and then loosely by DFT, which in a few left the potential's cell as it was.", "A label such as K1 counts that element's sites, in the structure's order.", "The formation energy is relative to bcc K, fcc Ca, hcp Zn and F₂ molecules.", "Our list of phases has no other structure of this formula, so none was compared.", "The gap of a halide in r²SCAN is typically 25 to 35% too narrow, by our tests."], "structure": {"cell": {"a": 5.872, "c": 7.26}, "sites": [["K", "1a", 0, 0, 0], ["K", "2d", "1/3", "2/3", 0.3183], ["Ca", "1b", 0, 0, 0.5], ["Zn", "2d", "1/3", "2/3", 0.8419], ["F", "3e", 0.5, 0, 0], ["F", "6i", 0.1733, 0.8267, 0.6808]], "relaxed_in": "r²SCAN", "before_relaxation": {"source": "a calculated one from the Alexandria database", "space_group": "P-3m1", "cell": {"a": 5.981, "c": 7.387}, "sites": [["K", "1a", 0, 0, 0], ["K", "2d", "1/3", "2/3", 0.3171], ["Ca", "1b", 0, 0, 0.5], ["Zn", "2d", "1/3", "2/3", 0.8399], ["F", "3e", 0.5, 0, 0], ["F", "6i", 0.1727, 0.8273, 0.6795]]}}, "values": {"formation_energy_eV_per_atom": -3.12, "energy_above_hull_meV_per_atom": 16, "cohesive_energy_eV_per_atom": 4.15, "band_gap_eV": 5.53, "gap_is_direct": true, "least_direct_gap_eV": 5.53, "density_g_per_cm3": 3.52, "volume_Å3_per_atom": 14.45, "magnetic_order": "none", "dimensions_of_bonding": 3, "is_polar": false, "nearest_neighbours_Å": {"Zn–F": 2.0, "Ca–F": 2.2, "K–F": 2.87}, "neighbours": {"K1": "12 F (6 at 2.91 and 6 at 2.94 Å) [KF₁₂ cuboctahedron]", "K2": "12 F (3 at 2.87, 6 at 2.94 and 3 at 3.09 Å) [KF₁₂ cuboctahedron]", "Ca": "6 F at 2.20 Å [CaF₆ octahedron]", "Zn": "6 F (3 at 2.00 and 3 at 2.05 Å) [ZnF₆ octahedron]", "F1": "2 Zn at 2.05 Å (180° apart) and 4 K (2 at 2.87 and 2 at 2.94 Å)", "F2": "1 Zn at 2.00 Å, 1 Ca at 2.20 Å and 4 K (1 at 2.91, 2 at 2.94 and 1 at 3.09 Å)"}, "shortest_distances_of_other_pairs_Å": {"K–Zn": 3.46, "K–Ca": 3.63}, "lowest_mixture_of_other_formulas": [{"formula": "K3Zn2F7", "space_group": "I4/mmm", "share_of_atoms": 0.8, "formation_energy_eV_per_atom": -2.859, "structure_is_from": "the Materials Project"}, {"formula": "CaF2", "space_group": "Fm-3m", "share_of_atoms": 0.2, "formation_energy_eV_per_atom": -4.245, "structure_is_from": "the Materials Project"}], "energy_above_that_mixture_meV_per_atom": 16}, "notes_on_the_results": {"notes": ["Through its 6 F, Ca shares corners with 6 Zn. Through its 6 F, Zn shares corners with 3 Ca and 3 Zn (Zn–F–Zn 180°). That count leaves out K.", "No moments survive from a start with parallel spins.", "The band gap is direct, at Γ. The valence bands are as high at L, to within 0.01 eV."]}, "run_times": {"relaxation_and_ground_state": ["The learned potential PET-MAD, first guess at the structure, which DFT may not use (15 atoms): 12 s on 4 vCPUs (AMD EPYC).", "r²SCAN single point, 2 runs (15 atoms): 22 s (4×4×4 k-mesh, spin-polarised) and 25 s (240 k-points) on 4 vCPUs (Intel Xeon).", "r²SCAN relaxation (15 atoms, 4×4×4 k-mesh, 5 steps): 24 s on 4 vCPUs (Intel Xeon).", "r²SCAN single point with band energies, 2 runs (15 atoms, 4×4×4 k-mesh): 20 s (bands at 13 k-points) and 25 s (bands at 38 k-points) on 4 vCPUs (Intel Xeon).", "Together these used 8.5 vCPU-minutes."]}}